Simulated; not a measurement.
{"formula": "C15H16BrNO4", "space_group": "P2_1", "property": "refractive index and optical absorption", "method": {"name": "r²SCAN+rVV10 by independent particles, moved to HSE06's gap, without excitons, local fields, phonons or spin–orbit coupling", "program": "dft", "known_error": "In our tests on three crystals of molecules or rare-gas atoms the refractive index was 6 to 9% too high, partly because their relaxed cells are denser than the measured ones."}, "notes": ["Local fields, which are strong in a molecule or a molecular ion, would lower the index most along its bonds, and can halve the birefringence, though they hardly changed a carbonate's.", "The onsets rest on HSE06's gap, which is too narrow in such crystals, and leave out excitons, which lower a real edge and so take back much of that error, or reverse it. In our two tests, that gap lay 0.3 and 0.4 eV above the measured edge of absorption.", "Coordinates of k are in the reciprocal axes of the conventional cell.", "The remaining notes are on the crystal's structure and ground state.", "In a crystal of molecules, the gap in r²SCAN+rVV10 was typically 35 to 45% narrower than by G₀W₀ in our tests."], "values": {"refractive_index_at_long_wavelengths": 1.7, "electronic_permittivity": 2.88, "refractive_index_at_589_nm": 1.73, "refractive_index_at_589_nm_by_polarisation": {"along b": 1.68, "along a": 1.72, "perpendicular to the ab plane": 1.78}, "birefringence_at_long_wavelengths": 0.096, "birefringence_at_589_nm": 0.106, "abbe_number": 32, "onset_of_direct_absorption_at_1_per_μm_eV": 4.97, "onset_above_band_gap_eV": 0.1, "onset_of_direct_absorption_at_10_per_μm_eV": 5.11, "direct_absorption_at_589_nm_per_μm": 0, "efficiency_of_an_ideal_solar_cell_0.5_μm_thick_by_direct_absorption_percent": 0.0}, "structure": {"cell": {"a": 5.278, "b": 10.497, "c": 12.981, "beta": 99.67}, "sites": [["C", "2a", 0.0099, 0.0002, 0.4034], ["C", "2a", 0.0002, 0.4189, 0.501], ["C", "2a", 0.0774, -0.0001, 0.5977], ["C", "2a", 0.086, 0.5132, 0.8425], ["C", "2a", 0.0873, 0.3591, 0.2657], ["C", "2a", 0.1449, 0.9218, 0.6996], ["C", "2a", 0.1252, 0.5797, 0.9364], ["C", "2a", 0.1159, 0.6067, 0.4018], ["C", "2a", 0.2514, 0.5322, 0.7714], ["C", "2a", 0.2673, 0.3569, 0.5236], ["C", "2a", 0.2949, 0.9993, 0.7892], ["C", "2a", 0.3288, 0.6651, 0.9561], ["C", "2a", 0.3688, 0.3877, 0.6361], ["C", "2a", 0.4597, 0.6146, 0.7928], ["C", "2a", 0.4989, 0.6816, 0.8863], ["H", "2a", -0.0035, 0.5665, 0.9923], ["H", "2a", 0.0738, 0.9478, 0.1758], ["H", "2a", 0.0233, 0.303, 0.1952], ["H", "2a", 0.1471, 0.845, 0.4994], ["H", "2a", 0.17, 0.0653, 0.8218], ["H", "2a", 0.1882, 0.2945, 0.3242], ["H", "2a", 0.2179, 0.7433, 0.3226], ["H", "2a", 0.2557, 0.0487, 0.5868], ["H", "2a", 0.2214, 0.4313, 0.2465], ["H", "2a", 0.272, 0.8458, 0.6801], ["H", "2a", 0.2701, 0.2545, 0.51], ["H", "2a", 0.3832, 0.9357, 0.8517], ["H", "2a", 0.3421, 0.2476, 0.096], ["H", "2a", 0.4008, 0.3998, 0.4777], ["H", "2a", 0.4468, 0.056, 0.7639], ["H", "2a", 0.4119, 0.1264, 0.2635], ["O", "2a", 0.076, 0.6792, 0.317], ["O", "2a", 0.1708, 0.0782, 0.3919], ["O", "2a", 0.2883, 0.6277, 0.475], ["O", "2a", 0.4324, 0.8507, 0.3099], ["N", "2a", 0.2017, 0.4699, 0.6727], ["Br", "2a", 0.3726, 0.7654, 0.0792]], "relaxed_in": "r²SCAN+rVV10", "starting_structure": "a measured one from the Crystallography Open Database"}, "ground_state": {"method": "r²SCAN+rVV10", "program": "dft", "energy_above_hull_meV_per_atom": 192, "magnetic_order": "none"}, "notes_on_the_results": {"notes": ["Every transition is moved up by 0.87 eV, which makes the least direct gap 4.93 eV, as in HSE06. The band gap in HSE06 is 4.87 eV, and without phonons nothing is absorbed between the two.", "The transition across r²SCAN+rVV10's least direct gap, at the zone-boundary point k = (0.5, 0, 0), is weak: its Kane energy 2|p|²/m is 0.15 eV, as a mean over polarisations. The first transition at that point whose mean Kane energy is 1 eV or more lies 0.31 eV higher.", "Some polarisation reaches 1 per μm at 4.94 eV, and at 5.06 eV all of them do, a spread of 0.12 eV. The first polarisation lies along b and the last at 47° from a, 90° apart.", "Up to 12 eV, the mean ε₂, smoothed by 0.1 eV, has 5 peaks, of which the lowest in energy and the most prominent are 2.5 at 5.4 eV, 2.9 at 6.3 eV, 1.7 at 7.8 eV and 2.4 at 9.7 eV."]}, "run_times": {"this_property": ["HSE06 single point with band energies (74 atoms, 8 k-points, bands at 4 k-points): 39 s on 32 vCPUs (Intel Xeon).", "r²SCAN+rVV10 single point with independent-particle optics (74 atoms, 36 k-points, 18-point k-mesh for the optics, 286 bands, k·p interpolation between the k-points): 1.8 min on 16 vCPUs (Intel Xeon).", "r²SCAN+rVV10 single point with independent-particle optics (74 atoms, 36 k-points, 1 k-point for the optics, 110 empty bands): 71 s on 16 vCPUs (Intel Xeon).", "Together these used 68 vCPU-minutes."]}}